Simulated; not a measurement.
{"formula": "Zr2GeSi", "space_group": "P2_1/m", "property": "relaxed structure and formation energy", "method": {"name": "r²SCAN", "program": "dft", "known_error": "On alloys and other crystals with few anions or none in our tests, it missed measured formation enthalpies by 0.05 eV per atom and volumes by 1.5% on average. Its competing phases and elements may have used any of our builds. Put on one zero, their energies agreed within 0.13 meV per atom in nine of ten, but about one magnetic run in fifty ended in another state."}, "notes": ["A learned potential took the relaxation's first steps, and DFT finished it. No distortion of lower symmetry was looked for, except any that an order of spins or orbitals brings, so the crystal may be unstable against one.", "The hull is built from a list of measured and predicted phases of these elements, in the same method. Most of those were relaxed by a learned potential and then loosely by DFT, which in a few left the potential's cell as it was.", "In our tests the cohesive energies of 22 transition metals missed by 0.4 eV per atom on average, and a compound carries its elements' errors in proportion.", "The states at the Fermi level are averaged over about 0.1 eV.", "A label such as Zr1 counts that element's sites, in the structure's order.", "The formation energy is relative to ω-Zr (lower in r²SCAN than its usual form), diamond Ge and diamond Si.", "Our list of phases has no other structure of this formula, so none was compared."], "values": {"formation_energy_eV_per_atom": -0.929, "energy_above_hull_meV_per_atom": 0, "cohesive_energy_eV_per_atom": 5.91, "band_gap_eV": 0.0, "states_at_fermi_level_per_eV_per_atom": 0.2, "unenhanced_sommerfeld_coefficient_mJ_per_K2_per_mol_of_atoms": 0.47, "density_g_per_cm3": 6.45, "volume_Å3_per_atom": 18.22, "magnetic_order": "none", "dimensions_of_bonding": 3, "is_polar": false, "nearest_neighbours_Å": {"Si–Si": 2.48, "Ge–Ge": 2.62, "Zr–Si": 2.73}, "neighbours": {"Zr1": "4 Si (2 at 2.76, 1 at 2.77 and 1 at 2.88 Å), 3 Ge (2 at 2.78 and 1 at 3.08 Å) and 7 Zr at 3.34 to 3.68 Å", "Zr2": "3 Si (2 at 2.73 and 1 at 2.90 Å), 4 Ge (1 at 2.74, 2 at 2.78 and 1 at 2.96 Å) and 7 Zr at 3.43 to 3.68 Å", "Ge": "2 Ge at 2.62 Å and 7 Zr at 2.74 to 3.08 Å", "Si": "2 Si at 2.48 Å (102° apart) and 7 Zr at 2.73 to 2.90 Å"}, "shortest_distances_of_other_pairs_Å": {"Ge–Si": 3.68}, "lowest_mixture_of_other_formulas": [{"formula": "ZrGe", "space_group": "Pnma", "share_of_atoms": 0.5, "formation_energy_eV_per_atom": -0.875, "structure_is_from": "the Materials Project"}, {"formula": "ZrSi", "space_group": "Cmcm", "share_of_atoms": 0.5, "formation_energy_eV_per_atom": -0.98, "structure_is_from": "the Materials Project"}], "energy_above_that_mixture_meV_per_atom": -2}, "structure": {"cell": {"a": 5.359, "b": 3.845, "c": 7.075, "beta": 90.24}, "sites": [["Zr", "2e", 0.1247, 0.25, 0.1688], ["Zr", "2e", 0.369, 0.25, 0.6842], ["Ge", "2e", 0.8464, 0.25, 0.5484], ["Si", "2e", 0.6353, 0.25, 0.042]], "relaxed_in": "r²SCAN", "before_relaxation": {"source": "a calculated one from the Open Quantum Materials Database", "space_group": "P2_1/m", "cell": {"a": 5.371, "b": 3.874, "c": 7.08, "beta": 90.23}, "sites": [["Zr", "2e", 0.1258, 0.25, 0.1697], ["Zr", "2e", 0.3674, 0.25, 0.6852], ["Ge", "2e", 0.8446, 0.25, 0.5473], ["Si", "2e", 0.6369, 0.25, 0.0411]]}}, "notes_on_the_results": {"notes": ["The relaxed crystal is itself among the listed phases, one from OQMD.", "No lower state came from starting with parallel spins.", "It has no gap, as the valence and conduction bands overlap, by at least 0.59 eV."]}, "run_times": {"relaxation_and_ground_state": ["The learned potential PET-MAD, first guess at the structure, which DFT may not use (8 atoms): 11 s on 4 vCPUs (AMD EPYC).", "r²SCAN single point, 4 runs (8 atoms): from 11 s (72 k-points, spin-polarised) to 18 s (210 k-points, spin-polarised, light settings) on 4 vCPUs (AMD EPYC), summing to 57 s.", "r²SCAN single point (8 atoms, 630 k-points): 9 s on 16 vCPUs (AMD EPYC).", "r²SCAN relaxation (8 atoms, 280 k-points, 6 steps): 14 s on 16 vCPUs (AMD EPYC).", "r²SCAN single point with band energies, 2 runs (8 atoms, 320 k-points): 13 s (bands at 407 k-points) and 24 s (bands at 1,424 k-points) on 16 vCPUs (AMD EPYC).", "r²SCAN single point with band energies, 2 runs (8 atoms, 320 k-points): 17 s (bands at 45 k-points) and 18 s (bands at 30 k-points) on 4 vCPUs (AMD EPYC).", "Together these used 23 vCPU-minutes."]}}